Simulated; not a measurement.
{"formula": "PtSi", "space_group": "Pnma", "property": "the formation energy and the cohesive energy", "method": {"name": "the RPA on formation and cohesion, starting from the crystal as relaxed in r²SCAN", "program": "VASP 6.6.1", "as_run": ["VASP calculated the energy by the RPA, with exact exchange, on r²SCAN's orbitals, for the structure that r²SCAN relaxed, and moved no atom."], "by_quantity": ["formation energy, cohesive energy: RPA"], "in_general": "Exact exchange plus correlation in the random-phase approximation (RPA), on r²SCAN's orbitals, for the relaxed crystal, its elements and most free atoms, without vibrations. It takes metals and magnets. In our tests it missed 41 measured formation enthalpies by 0.05 eV per atom on average, and r²SCAN by 0.07. Twelve light insulators' cohesive energies were 0.1 to 0.4 eV per atom below the measurements in Goldzak et al. (2022). VASP gives the exchange and correlation energies. In a second check, our DFT code repeats them for the crystal and most elements, but no free atom. Our own scripts combine and extrapolate runs with several cutoffs, k-meshes, boxes and frozen cores.", "caveats": ["The error is judged from the changes with the k-mesh and from tests against a second program. The cohesive energy's error also has an allowance for the free atoms, which is largest, and partly a guess, for an open d shell. Both errors leave out the RPA's own error.", "The RPA's orbitals, r²SCAN's and not PBEsol's, were chosen here partly because they matched measured energies and volumes slightly better, in tests that may have included this crystal."]}, "notes": ["VASP calculated the energy by the RPA, with exact exchange, on r²SCAN's orbitals, for the structure that r²SCAN relaxed, and moved no atom.", "The exact exchange has a correction for the frozen outer core of Si, from separate runs with and without those shells in the valence.", "The error is judged from the changes with the k-mesh and from tests against a second program. The cohesive energy's error also has an allowance for the free atoms, which is largest, and partly a guess, for an open d shell. Both errors leave out the RPA's own error. Between two forms of one formula the elements cancel, which usually leaves an error of 0.01 to 0.025 eV per atom. The calculations went as far as 54 k-points for PtSi, with reduced cutoffs on the finest mesh."], "structure": {"cell": {"a": 5.616, "b": 3.61, "c": 5.95}, "sites": [["Pt", "4c", 0.0069, 0.25, 0.1938], ["Si", "4c", 0.3223, 0.25, 0.9176]], "relaxed_in": "r²SCAN", "starting_structure": "a measured one from the Crystallography Open Database"}, "values": {"formation_energy_by_the_RPA_in_eV_per_atom": -0.62, "cohesive_energy_by_the_RPA_in_eV_per_atom": 5.65}, "notes_on_the_results": {"notes": ["Formation energy by the RPA: −0.62 ± 0.03 eV per atom, from fcc Pt (space group Fm-3m) and Si (space group Fd-3m), whose energies were found beforehand. Solid Pt and Si are as r²SCAN+rVV10 relaxed them.", "r²SCAN itself gives a formation energy of −0.690 eV per atom.", "Cohesive energy by the RPA: 5.65 ± 0.14 eV per atom, from free atoms, without zero-point motion. For comparison, it gives 5.6 ± 0.3 for fcc Pt and 4.46 for Si, in eV per atom.", "r²SCAN itself gives a cohesive energy of 5.86 eV per atom. On the same structure as the RPA, exact exchange alone gives 2.5 eV per atom. All of these leave out spin–orbit coupling, which lowers a free atom of Pt, whose shell is open. That alone would make a measured cohesive energy lower, by up to about 0.28 eV per atom."], "on_the_method": {"uncertainty_of_the_calculation": {"formation energy": "0.03 eV per atom", "cohesive energy": "0.14 eV per atom"}}}, "run_times": {"this_calculation": ["Choice of k-meshes: 1 s on 4 vCPUs (AMD EPYC).", "VASP, r²SCAN ground state (8 atoms, 2,592 k-points): 9.2 min on 16 vCPUs (Intel Xeon).", "VASP, RPA@r²SCAN total energy with its ground state (8 atoms, 12 k-points, 400 eV cutoff, all bands, 267 eV response cutoff): 36 min on 32 vCPUs (AMD EPYC).", "VASP, EXX@r²SCAN energy with its ground state, 2 runs (8 atoms, 12 k-points): 37 to 71 s each on 16 vCPUs (AMD EPYC).", "VASP, RPA@r²SCAN total energy at reduced cutoffs with its ground state (8 atoms, 12 k-points, 320 eV cutoff, bands to 220 eV, 150 eV response cutoff): 5.6 min on 16 vCPUs (AMD EPYC).", "VASP, RPA@r²SCAN total energy at reduced cutoffs with its ground state, 2 runs (8 atoms, 320 eV cutoff, bands to 220 eV, 150 eV response cutoff): 9.3 min (24 k-points) and 18 min (54 k-points) on 32 vCPUs (AMD EPYC).", "Together these used 38 vCPU-hours."]}}